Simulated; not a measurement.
{"step": "SiHI3* → SiI3* + H*", "face": "Cu(111)", "about": "Part of a network of reactions for the thermal atomic layer deposition of Cu on itself. The slab was cut from the crystal at rev-vdW-DF2's lattice (a = 3.608 Å), and is 6.2 Å thick, with its lowest 50% of atoms held. In rev-vdW-DF2's tests of this slab with Cl, CO and an adatom, a finer k-mesh than the energies' moved an energy of adsorption by up to 0.02 eV (1.4%), a wider cell (where the site was the same) by 0.03 eV (2.2%), and more held layers by 0.04 eV (3.0%), where the percentages are of those energies' mean size.", "method": "Plane-wave PAW DFT in our DFT code. rev-vdW-DF2 made the structures and vibrations, from starts that learned potentials proposed, and r²SCAN+rVV10, optB88-vdW and RPBE are single points on those structures. optB88-vdW is close kin to rev-vdW-DF2, so their agreement shows little, and RPBE has no dispersion, so it binds large fragments too weakly. A star marks what is adsorbed. Each fragment is alone in its cell on a clean face, where a film that grows is crowded and rough. Energies are electronic, with no zero-point energy unless they say so. The slab is Cu64, with its lowest 32 atoms held, in a cell of 0.90 nm² by 25 Å, with a dipole correction. Its k-mesh is 2×2 shifted for structures and 4×4 shifted for energies, which are extrapolated from a Gaussian smearing of 0.2 eV. Each energy had a search for lower electronic states. rev-vdW-DF2's also tested for a magnet, and the other methods have spin only where it found one. Wavenumbers are with the slab held still, so by the reduced mass the stretch of a bond to one of its atoms is too low, by up to about half where that atom is much the lighter. Reactants and products are each at their lowest found, and apart, from runs that aren't among those timed here. For a metal complex that any cycle doses, a whole silane, H2, O2, O3 and N2O, that is only among the forms in which it lands from the gas. Free molecules and solids were relaxed in rev-vdW-DF2 too, in cells and meshes of their own, and each method has one cutoff for them and the slab. Atoms count as bonded within 1.22 times the sum of their covalent radii plus 0.1 Å, and hollows of different stacking aren't told apart.", "search": "The learned potential PET-MAD began 18 scans and 40 guesses with the bonds half made, and refined the lowest. DFT tried 1 of the lowest paths, and a lower one may exist. Moves between sites and conformers are taken to be faster than the step. One calculator jumped between all these structures, which is the likely cause of any warning on its trajectory's energy.", "known_errors": ["Against 15 barriers of small molecules on Ru, Rh, Ir and NiAl, derived from measurements (three are those of functionals that match molecular beams, one of them RPBE), the mean absolute error was 0.41 eV (46% of the mean size) in rev-vdW-DF2, 0.50 (55%) in r²SCAN+rVV10, 0.35 (39%) in optB88-vdW and 0.16 (18%) in RPBE. On average rev-vdW-DF2 put the 7 from the gas 0.56 eV (77%) too low, the 5 splittings on the surface 0.29 eV (31%) too low and the 3 recombinations 0.28 eV (22%) too high. In rev-vdW-DF2, 29 differences between them of over 0.2 eV (0.87 on average) were 58% off, and 86% had the right sign. So rev-vdW-DF2 missed our pass mark (0.2 eV and 25%, with differences under 50% off and 85% right in sign). RPBE met it. Trends between faces are barely tested. No measured case had a halogen, a precursor or a large ligand, or was on Mo or a silicide.", "A random 162 steps were searched again on PET-MAD alone, about three times as hard and from another seed. In rev-vdW-DF2 its top was over 0.1 eV lower (about 14% of a typical barrier) in 24, and that much higher in 11. Only 10 of the lower ones were converged saddles that lead to the products, and those were at most 0.5 eV lower.", "As a test of the program alone, VASP made r²SCAN+rVV10 single points on the same structures for 1099 steps of smaller fragments without spin. Its barriers differed from our DFT code's by a mean 0.004 eV (0.6% of their mean size), and by at most 0.03."], "outcome": "In DFT a rough band between a minimum of the reactants and one of the products showed no saddle above both, so the top is the highest minimum on it.", "top_above_the_reactants_eV": {"rev-vdW-DF2": 0.18, "r²SCAN+rVV10": 0.25, "optB88-vdW": 0.19, "RPBE": -0.24, "range": "0.49 eV, 228% of their mean size (0.07 eV without RPBE)"}, "top_above_the_free_molecule_eV": {"rev-vdW-DF2": -0.68, "r²SCAN+rVV10": -0.9, "optB88-vdW": -0.74, "RPBE": 0.43, "range": "1.33 eV, 193% of their mean size (0.22 eV without RPBE)", "signs": "differ, but only by RPBE's"}, "reaction_energy_eV": {"rev-vdW-DF2": -1.04, "r²SCAN+rVV10": -1.2, "optB88-vdW": -0.95, "RPBE": -0.99, "range": "0.25 eV, 24% of their mean size (0.25 eV without RPBE)", "signs": "agree"}, "rates": {"about": "By transition-state theory, at kT/h over the highest in free energy of the top and the two sides, with no tunnelling, diffusion or count of equivalent paths. Where two fragments meet, a constant is per site, and is to be multiplied by both coverages. The adsorbate's atoms vibrate harmonically on a rigid slab, with imaginary modes and those under 50 cm⁻¹ raised to that, which understates the entropy of what is loosely bound.", "°C": [200, 300, 400], "forward": {"rev-vdW-DF2_zero_point_change_to_the_top_eV": 0.02, "rev-vdW-DF2_prefactor_over_the_top_at_300_°C_per_s": "1.2e+13", "log10_rate_constant_per_s": {"rev-vdW-DF2": [10.9, 11.3, 11.6], "r²SCAN+rVV10": [10.2, 10.8, 11.2], "optB88-vdW": [10.8, 11.3, 11.6], "RPBE": [13.0, 13.1, 13.1], "range": [2.8, 2.3, 1.9], "range_without_RPBE": [0.7, 0.5, 0.4]}}, "backward": {"rev-vdW-DF2_zero_point_change_to_the_top_eV": 0.05, "rev-vdW-DF2_prefactor_over_the_top_at_300_°C_per_s": "8.4e+12", "log10_rate_constant_per_s": {"rev-vdW-DF2": [-0.7, 1.7, 3.5], "r²SCAN+rVV10": [-3.1, -0.3, 1.8], "optB88-vdW": [0.2, 2.5, 4.1], "RPBE": [1.9, 3.9, 5.3], "range": [5.0, 4.2, 3.5], "range_without_RPBE": [3.3, 2.8, 2.3]}}, "from_the_gas": {"about": "Of an ideal gas that is trapped at every collision, and then either leaves or takes this step, on 15 sites a nm².", "collisions_per_site_and_s_at_10_Pa": [4000.0, 3600.0, 3300.0], "log10_chance_per_collision": {"rev-vdW-DF2": [0.0, 0.0, 0.0], "r²SCAN+rVV10": [0.0, 0.0, 0.0], "optB88-vdW": [0.0, 0.0, 0.0], "RPBE": [-11.4, -9.9, -8.8], "range": [11.4, 9.9, 8.8], "range_without_RPBE": [0.0, 0.0, 0.0]}}}, "in_rev-vdW-DF2": {"apart": {"SiHI3*": "I to 1 Cu (×3)", "H*": "H to 3 Cu", "SiI3*": "I to 1 Cu (×3); Si to 3 Cu"}, "along_the_path": {"before": {"eV_against_the_top_on_the_structures_mesh": 0.0, "parting_Si2–H3_Å": 1.49, "bonded": "I to 3 Cu; I to 1 Cu"}, "top": {"eV_against_the_top_on_the_structures_mesh": 0.0, "parting_Si2–H3_Å": 1.49, "bonded": "I to 3 Cu; I to 1 Cu"}, "after": {"eV_against_the_top_on_the_structures_mesh": -1.93, "parting_Si2–H3_Å": 3.73, "bonded": "I to 3 Cu (×2); Si to 4 Cu; H to 3 Cu"}}, "at_the_top": {"bonds_to_the_slab_Å": {"I1–Cu(s)": [2.93, 2.95, 3.03], "I5–Cu(s)": [2.85]}, "own_bonds_Å": {"I1–Si2": 2.56, "Si2–H3": 1.49, "Si2–I4": 2.46, "Si2–I5": 2.55}, "bader_charge_e": -0.02, "bader_charges_e": {"I1": -0.28, "Si2": 1.58, "H3": -0.6, "I4": -0.44, "I5": -0.28}, "work_function_eV": {"clean": 5.02, "with_it": 4.29}, "d_band_centre_of_the_bonded_atoms_when_clean_eV": -2.44, "largest_move_of_a_slab_atom_Å": 0.07, "wavenumbers_cm-1": "5i 3 14 18 33 37 56 62 82 212 283 359 560 658 2121", "structure_Å": "I1 0.00 0.00 2.58; Si2 1.67 1.16 4.12; H3 0.97 2.32 4.77; I4 2.53 -0.32 5.88; I5 3.50 2.10 2.62; Cu(s) -1.36 -0.76 -0.02; Cu(s) -0.06 1.48 0.02; Cu(s) 1.23 -0.75 0.02; Cu(s) 2.52 1.48 0.02"}}, "notes": ["SiHI3* is taken as it lands from the gas, with no full bond from its Si to the slab. A form with one may be much lower, and may be the one in which it lands on another face.", "Past the top further bonds part, to give SiI* + H* + 2 I*, so the path doesn't end at the equation's products, and any backward rate follows only from detailed balance.", "In RPBE the reactant lies above the free molecule at this structure, so that method's rates here mean little.", "In RPBE the top lies below the reactants or the products, so the barrier is only the rise to the higher of those."], "doubts": ["Some of these results are doubtful; see the notes after them."], "notes_on_the_results": {"doubts": ["On PET-MAD the molecule broke as it landed in 97 of 112 tries, so it probably also has a faster way to split than this one."]}, "run_times": ["a search for a fragment's poses with the learned potential PET-MAD (69 atoms): 973 s on 16 vCPUs (Intel Xeon).", "a search for a step's saddles with the learned potential PET-MAD (69 atoms): 1,211 s on 16 vCPUs (AMD EPYC).", "rev-vdW-DF2 search for a saddle and its ends in our DFT code, with the learned potential PET-MAD choosing the steps (69 atoms): 1,746 s on 16 vCPUs (AMD EPYC).", "rev-vdW-DF2 relaxation of a slab in our DFT code (64 atoms): 33 s on 16 vCPUs (AMD EPYC).", "rev-vdW-DF2 single point on a slab in our DFT code, with a search for lower electronic states, 3 runs (64 to 69 atoms): 22 to 346 s each on 16 vCPUs (AMD EPYC).", "r²SCAN+rVV10 single point on a slab in our DFT code, with a search for lower electronic states, 2 runs (64 to 69 atoms): 210 to 277 s each on 16 vCPUs (AMD EPYC, Intel Xeon).", "optB88-vdW single point on a slab in our DFT code, with a search for lower electronic states, 2 runs (64 to 69 atoms): 55 to 73 s each on 16 vCPUs (AMD EPYC, Intel Xeon).", "RPBE single point on a slab in our DFT code, with a search for lower electronic states, 2 runs (64 to 69 atoms): 50 to 66 s each on 16 vCPUs (AMD EPYC).", "rev-vdW-DF2 force constants of an adsorbate by finite differences in our DFT code (69 atoms): 297 s on 16 vCPUs (AMD EPYC)."]}